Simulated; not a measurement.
{"formula": "Rb2KNbOF5", "space_group": "I4mm", "property": "effective masses", "method": {"name": "r²SCAN without spin–orbit coupling or phonons, as the bare bands' conductivity masses, averaged over each edge's carriers at 300 K", "program": "The DFT code and BoltzTraP2 26.3.1"}, "notes": ["A carrier's mass is the harmonic mean over directions.", "The distance to the next band is the least at one k-point, among the states within 0.1 eV of the edge.", "A density-of-states mass is that of one band with both spins which would hold as many carriers.", "The moments are held in their order, which a real crystal may have lost at 300 K. Another order, even of nearly the same energy, can halve or double a heavy mass.", "Values are capped at 50 mₑ. A heavier mass is only rough, and the interpolation's noise can make it far too light.", "Coordinates of k are in the reciprocal axes of the conventional cell.", "The remaining notes are on the crystal's structure and ground state.", "r²SCAN can choose the wrong magnetic order, or give one to a crystal that really has none."], "caution": "Some of these results are doubtful; see the notes after them.", "structure": {"cell": {"a": 6.43, "c": 9.048}, "sites": [["Rb", "4b", 0, 0.5, 0], ["K", "2a", 0, 0, 0.2377], ["Nb", "2a", 0, 0, 0.7514], ["O", "2a", 0, 0, 0.9482], ["F", "2a", 0, 0, 0.516], ["F", "8c", 0.2251, 0.2251, 0.7203]], "relaxed_in": "r²SCAN", "starting_structure": "a calculated one from the Alexandria database"}, "values": {"electron_mass_mₑ": 8.7, "electron_masses_by_direction_mₑ": {"in the ab plane": 14, "along c": 4.8}, "electron_density_of_states_mass_mₑ": 9.7, "effective_density_of_conduction_states_at_300_K_per_cm3": 7.6e+20, "conduction_bottom_at": "zone-boundary point k = (0.5, 0.5, 0)", "distance_to_the_next_conduction_band_of_its_spin_eV": 0.0, "distance_to_the_conduction_bottom_of_the_other_spin_eV": 0.09, "hole_mass_mₑ": 26, "hole_masses_by_direction_mₑ": {"in the ab plane": 17, "along c": "over 50"}, "hole_density_of_states_mass_mₑ": 14, "effective_density_of_valence_states_at_300_K_per_cm3": 1.3e+21, "valence_top_at": "zone-boundary point k = (0.5, 0.5, 0.5)", "distance_to_the_next_valence_band_of_its_spin_eV": "over 3", "distance_to_the_valence_top_of_the_other_spin_eV": "over 3"}, "ground_state": {"method": "r²SCAN", "program": "dft", "energy_above_hull_meV_per_atom": 27, "magnetic_order": "ferromagnetic", "kind_of_order_is_decided_in_this_method": false}, "notes_on_the_results": {"notes": ["The valence band comes within 0.02 eV of its top at the zone-boundary point k = (0.5, 0.5, 0) too.", "Holes, whose edge lies at the zone-boundary point k = (0.5, 0.5, 0.5): 17.4 mₑ in the ab plane and 1100 along c, with a harmonic mean of 25.9. Their band comes within 0.02 eV of that edge at the zone-boundary point k = (0.5, 0.5, 0), where the gap counts as direct. Their density-of-states mass, that of one band with both spins which would hold as many carriers as all their valleys do, is 14.1 mₑ. At the edge's own wavevector, the next band of its spin lies 4.73 eV lower. Among the states within 0.1 eV of the edge, that vertical distance falls to about 4.43 eV. The other spin's edge lies about 4.52 eV lower.", "HSE06 puts the conduction bottom at Γ, so the electrons' masses may differ from these.", "The remaining notes are on the crystal's structure and ground state.", "The magnetic order is undecided, since the lowest states are too close to rank with confidence.", "The gap depends on the order: in r²SCAN and on the same k-points, another state, with opposed spins and no net moment, has a gap that is 0.06 eV wider.", "Without a U, the gap in r²SCAN of a compound with moments on an open d shell can be several times too narrow."], "on_the_method": {"known_error": "We have no test on magnets or on bands as narrow as its electrons' and holes', whose masses depend strongly on the functional, and whose real carriers often hop as small polarons."}}, "run_times": {"this_property": ["r²SCAN single point with band energies, 5 runs (10 atoms, 192 k-points, spin-polarised): from 10 s (bands at 61 k-points) to 32 s (bands at 320 k-points) on 16 vCPUs, summing to 1.8 min.", "r²SCAN single point with band energies, 2 runs (10 atoms, 192 k-points, spin-polarised): 18 s (bands at 1 k-point) and 21 s (bands at 5 k-points) on 4 vCPUs (Intel Xeon).", "BoltzTraP2, band interpolation and Boltzmann transport (10 atoms, 6 bands, 221 irreducible k-points): 12 s on 4 vCPUs (Intel Xeon).", "Together these used 31 vCPU-minutes."]}}